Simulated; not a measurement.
{"formula": "Ti3O5", "space_group": "P2/c", "property": "refractive index and optical absorption", "method": {"name": "r²SCAN+U by independent particles, moved to HSE06's gap, without excitons, local fields, phonons or spin–orbit coupling", "program": "dft", "known_error": "We have no test on magnets, and in our tests on 54 other crystals with direct gaps over 1.2 eV, it missed the refractive index measured below the gap by 3% on average."}, "notes": ["In a magnet one shift for all transitions is crude, and those within an ion's own shell, which colour many such crystals, are missing.", "HSE06 can hold up moments and open a false gap in a compound that is really a metal, as many with one d electron or a mixed valence are.", "The onsets share the error of HSE06's gap. In our tests on seven magnetic oxides of Ti or V, HSE06's gap was 0.9 to 2.2 eV wider than the measured one.", "Coordinates of k are in the reciprocal axes of the conventional cell.", "The remaining notes are on the crystal's structure and ground state.", "r²SCAN+U can choose the wrong magnetic order, or give one to a crystal that really has none.", "A U can give moments to a compound with one d electron that really has none, as it does the metal SrVO₃, and VO₂, whose ions really pair."], "structure": {"cell": {"a": 7.153, "b": 5.14, "c": 10.041, "beta": 108.79}, "sites": [["Ti", "4g", 0.1577, 0.2355, 0.3833], ["Ti", "4g", 0.2519, 0.2498, 0.7544], ["Ti", "4g", 0.3424, 0.2535, 0.1193], ["O", "2e", 0, 0.9426, 0.25], ["O", "2f", 0.5, 0.5398, 0.25], ["O", "4g", 0.1231, 0.3973, 0.1758], ["O", "4g", 0.2195, 0.0819, 0.5667], ["O", "4g", 0.2851, 0.4054, 0.9464], ["O", "4g", 0.396, 0.092, 0.3345]], "relaxed_in": "r²SCAN+U (U = 1.4 eV on Ti)", "starting_structure": "a measured one from the Crystallography Open Database"}, "values": {"refractive_index_at_long_wavelengths": 2.49, "electronic_permittivity": 6.19, "refractive_index_at_589_nm": 2.87, "refractive_index_at_589_nm_by_polarisation": {"along b": 2.79, "at 48° from c": 2.84, "at 29° from a": 3.05}, "birefringence_at_long_wavelengths": 0.189, "birefringence_at_589_nm": 0.257, "abbe_number": null, "onset_of_direct_absorption_at_1_per_μm_eV": 1.77, "onset_above_band_gap_eV": 0.13, "onset_of_direct_absorption_at_10_per_μm_eV": 1.88, "direct_absorption_at_589_nm_per_μm": 24, "efficiency_of_an_ideal_solar_cell_0.5_μm_thick_by_direct_absorption_percent": 25.2}, "measured": ["Measured on Ti3O5 (C2/m): refractive index 2.32 (at 589 nm, greatest principal value).", "Measured on Ti3O5 (C2/m): refractive index 2.19 (at 589 nm, least principal value)."], "ground_state": {"method": "r²SCAN+U", "program": "dft", "energy_above_hull_meV_per_atom": 0, "magnetic_order": "antiferromagnetic"}, "notes_on_the_results": {"notes": ["Every transition is moved up by 0.78 eV, which makes the least direct gap 1.75 eV, as in HSE06. The band gap in HSE06 is 1.64 eV, and without phonons nothing is absorbed between the two.", "The transition across r²SCAN+U's least direct gap, at a point near k = (0.49, 0.2, −0.01), is forbidden or nearly so: its Kane energy 2|p|²/m is under 0.01 eV. No transition at that point up to 3.0 eV higher has a mean Kane energy of 1 eV.", "The polarisations' onsets lie close together: their spread, from where one reaches 1 per μm to where all do, is 0.05 eV.", "Up to 9 eV, the mean ε₂, smoothed, has peaks of 6.1 at 2.1 eV and 5.7 at 6.4 eV.", "Light of 589 nm lies above the direct gap, so the index there is the real part of a complex one, which we haven't tested and which can change fast with the wavelength. The mean index doesn't rise from 656 nm to 486, where it is 3.41 and 1.96, so it has no Abbe number.", "Sunlight (AM1.5G) offers 24.5 mA/cm² above the band gap of 1.64 eV, of which a film 500 nm thick on a mirror, with no reflection at its front, absorbs 20.6 by direct transitions. With only the radiative loss of a perfect absorber with that gap, a film's efficiency would be 25.2%.", "The remaining notes are on the crystal's structure and ground state.", "Against the structure on which the magnetic orders were first compared, the lowest one's relaxation shifts atoms by up to 0.05 Å."]}, "run_times": {"this_property": ["HSE06 single point with band energies (32 atoms, 24 k-points, bands at 5 k-points, spin-polarised): 3.5 min on 16 vCPUs (AMD EPYC).", "r²SCAN+U single point with independent-particle optics, 2 runs (32 atoms, 120 k-points, spin-polarised): 3.5 min (1 k-point for the optics, 100 empty bands) and 49 min (142 empty bands) on 16 vCPUs (AMD EPYC).", "Together these used 15 vCPU-hours."]}}